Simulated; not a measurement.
{"formula": "Sc3RhCu", "space_group": "Cmcm", "property": "electric field gradients and quadrupole couplings", "method": {"name": "r²SCAN", "program": "dft", "known_error": "In our tests on 74 crystals, 83 quadrupole couplings of various elements lay typically 10% from the measured ones, and within 25% four times in five, though small ones can be far off."}, "notes": ["The gradients are for atoms at rest. Vzz is the tensor's principal value of largest size. A coupling is the size of eQVzz/h, for the isotope's tabulated quadrupole moment Q (Stone, IAEA, INDC(NDS)-0833, 2021). A site's number counts its element's sites in the structure's order."], "caution": "Some of these results are doubtful; see the notes after them.", "structure": {"cell": {"a": 4.57, "b": 17.911, "c": 4.569}, "sites": [["Sc", "4c", 0, 0.0723, 0.25], ["Sc", "4c", 0, 0.2497, 0.25], ["Sc", "4c", 0, 0.4271, 0.25], ["Rh", "4c", 0, 0.842, 0.25], ["Cu", "4c", 0, 0.6601, 0.25]], "relaxed_in": "r²SCAN", "starting_structure": "a calculated one from the Alexandria database"}, "values": {"sites": {"Sc1": {"Vzz_1e21_V_per_m2": 0.54, "asymmetry": 0.27, "isotope": "45Sc", "quadrupole_coupling_size_MHz": 2.85, "highest_NQR_line_MHz": 0.606}, "Sc2": {"Vzz_1e21_V_per_m2": 0.04, "asymmetry": 0.21, "isotope": "45Sc", "quadrupole_coupling_size_MHz": 0.237, "highest_NQR_line_MHz": 0.051}, "Sc3": {"Vzz_1e21_V_per_m2": 0.9, "asymmetry": 0.77, "isotope": "45Sc", "quadrupole_coupling_size_MHz": 4.78, "highest_NQR_line_MHz": 0.958}, "Rh": {"Vzz_1e21_V_per_m2": 1.19, "asymmetry": 0.11}, "Cu": {"Vzz_1e21_V_per_m2": 0.19, "asymmetry": 0.36, "Vzz_axis": "along b", "isotope": "63Cu", "quadrupole_coupling_size_MHz": 0.988, "highest_NQR_line_MHz": 0.505}}}, "ground_state": {"method": "r²SCAN", "program": "dft", "energy_above_hull_meV_per_atom": 47, "magnetic_order": "none"}, "notes_on_the_results": {"notes": ["At Cu, a coarser mesh of k-points changes the gradient by 8%.", "By Löwdin's projections, Cu's d orbitals hold 9.70 electrons, and dxy + dx²−y² − (dxz + dyz)/2 − dz² is −0.01, with z along the axis of Vzz. These counts move charge from anions to cations, so they compare only between sites with like neighbours, and to about 0.03 electron. A positive imbalance makes Vzz more positive, but uneven p orbitals, which aren't counted, often outweigh it.", "At Sc1, Sc2, Sc3 and Rh, a coarser mesh of k-points may change the gradient by up to a quarter, or by 0.04 × 10²¹ V/m² where it is small."]}, "run_times": {"this_property": ["r²SCAN single point with electric field gradients, 2 runs (10 atoms): 20 s (1,008 k-points) and 37 s (2,160 k-points) on 16 vCPUs (AMD EPYC).", "r²SCAN single point (10 atoms, 448 k-points): 47 s on 4 vCPUs (AMD EPYC).", "Together these used 18 vCPU-minutes."]}}